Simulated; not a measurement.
{"formula": "Ca2HfO4", "space_group": "Pbca", "property": "band gap", "method": {"name": "HSE06, without phonons or spin–orbit coupling, but for the values that name the coupling", "program": "dft"}, "notes": ["HSE06's band edges were sought on its k-mesh, at points where the ground state's bands lie at or near their edges, and where its own levels pointed to a narrower gap. So a place that symmetry doesn't fix is usually taken from those bands, and is only rough.", "The change that spin–orbit coupling makes to the gap is from HSE06 made self-consistent with it.", "Coordinates of k are in the reciprocal axes of the conventional cell."], "caution": "The crystal's structure or ground state is in some doubt; see the notes after the results.", "values": {"band_gap_eV": 6.07, "gap_type": "indirect", "valence_top_at": "near k = (0.36, 0.04, 0.28)", "conduction_bottom_at": "Γ", "least_direct_gap_eV": 6.16, "least_direct_gap_at": "Γ", "band_gap_with_spin_orbit_eV": 6.06, "least_direct_gap_with_spin_orbit_eV": 6.12}, "structure": {"cell": {"a": 5.639, "b": 5.766, "c": 11.841}, "sites": [["Ca", "8c", 0.0107, 0.0551, 0.3452], ["Hf", "4a", 0, 0, 0], ["O", "8c", 0.0955, 0.0416, 0.8321], ["O", "8c", 0.1971, 0.1989, 0.5337]], "relaxed_in": "r²SCAN", "starting_structure": "a calculated one from the Alexandria database"}, "ground_state": {"method": "r²SCAN", "program": "dft", "energy_above_hull_meV_per_atom": 37, "band_gap_eV": 4.94, "band_gap_with_spin_orbit_eV": 4.93, "magnetic_order": "none"}, "notes_on_the_results": {"notes": ["The remaining notes are on the crystal's structure and ground state.", "Another structure of this formula, one from the Materials Project in space group Pbam, lies 34 meV per atom below the crystal."], "on_the_method": {"known_error": "In our tests on 19 crystals other than halides to which it gave over 6 eV, HSE06 missed the measured gap, mostly an edge of absorption, by 0.65 eV on average, and was usually too narrow."}}, "run_times": {"this_property": ["HSE06 single point with band energies, 2 runs (28 atoms): 34 s (8 k-points, bands at 1 k-point) and 53 s (18 k-points, bands at 7 k-points) on 16 vCPUs (AMD EPYC).", "HSE06+SOC single point with band energies (28 atoms, 8 k-points, bands at 1 k-point): 1.8 min on 32 vCPUs (AMD EPYC).", "Together these used 82 vCPU-minutes."]}}